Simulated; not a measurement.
{"formula": "La3Pd2Pt", "space_group": "Cmmm", "property": "relaxed structure and formation energy", "method": {"name": "r²SCAN", "program": "our DFT code", "known_error": "On alloys and other crystals with few anions or none in our tests, it missed measured formation enthalpies by 0.05 eV per atom and volumes by 1.5% on average. Its competing phases and elements may have used any of our builds. Put on one zero, their energies agreed within 0.13 meV per atom in nine of ten, but about one magnetic run in fifty ended in another state."}, "notes": ["A learned potential took the relaxation's first steps, and DFT finished it. No distortion of lower symmetry was looked for, except any that an order of spins or orbitals brings, so the crystal may be unstable against one.", "The values with spin–orbit coupling rest on a further run, with no atom moved. All the others leave it out. In our tests on six compounds, our DFT code and VASP differed by 0.01 eV per atom on average in the coupling's effect on the formation energy.", "The hull is built from a list of measured and predicted phases of these elements, in the same method. Most of those were relaxed by a learned potential and then loosely by DFT, which in a few left the potential's cell as it was.", "In our tests the cohesive energies of 22 transition metals missed by 0.4 eV per atom on average, and a compound carries its elements' errors in proportion.", "The states at the Fermi level are averaged over about 0.1 eV.", "A label such as La1 counts that element's sites, in the structure's order.", "The formation energy is relative to double hcp La, fcc Pd (ferromagnetic in r²SCAN, unlike the real metal; the moments lower that metal by about 10 meV per Pd atom) and fcc Pt.", "Our list of phases has no other structure of this formula, so none was compared."], "values": {"formation_energy_eV_per_atom": -0.902, "energy_above_hull_meV_per_atom": 92, "cohesive_energy_eV_per_atom": 5.18, "band_gap_eV": 0.0, "states_at_fermi_level_per_eV_per_atom": 0.76, "unenhanced_sommerfeld_coefficient_mJ_per_K2_per_mol_of_atoms": 1.8, "density_g_per_cm3": 9.27, "volume_Å3_per_atom": 24.62, "magnetic_order": "none", "formation_energy_with_spin_orbit_eV_per_atom": -0.89, "band_gap_with_spin_orbit_eV": 0.0, "states_at_fermi_level_with_spin_orbit_per_eV_per_atom": 0.73, "dimensions_of_bonding": 3, "is_polar": false, "nearest_neighbours_Å": {"La–Pt": 3.06, "La–Pd": 3.11}, "neighbours": {"La1": "2 Pt at 3.06 Å, 6 Pd (2 at 3.15, 2 at 3.17 and 2 at 3.27 Å) and 6 La (1 at 3.64, 4 at 3.69 and 1 at 3.70 Å)", "La2": "5 Pd at 3.11 to 3.24 Å, 3 Pt (2 at 3.14 and 1 at 3.29 Å) and 6 La at 3.57 to 3.76 Å", "Pd1": "8 La (4 at 3.15 and 4 at 3.24 Å) and 6 Pd (2 at 3.67 and 4 at 3.74 Å)", "Pd2": "8 La (4 at 3.17 and 4 at 3.19 Å), 4 Pt at 3.54 Å and 2 Pd at 3.67 Å", "Pd3": "8 La (2 at 3.11, 4 at 3.18 and 2 at 3.27 Å) and 2 Pd at 3.51 Å", "Pt": "8 La (2 at 3.06, 4 at 3.14 and 2 at 3.29 Å) and 2 Pd at 3.54 Å"}, "shortest_distances_of_other_pairs_Å": {"Pt–Pt": 3.92}, "lowest_mixture_of_other_formulas": [{"formula": "La2PdPt", "space_group": "P2_1/m", "share_of_atoms": 0.667, "formation_energy_eV_per_atom": -1.068, "structure_is_from": "Alexandria"}, {"formula": "LaPd", "space_group": "Cmcm", "share_of_atoms": 0.333, "formation_energy_eV_per_atom": -0.844, "structure_is_from": "the Materials Project"}], "energy_above_that_mixture_meV_per_atom": 92}, "structure": {"cell": {"a": 5.138, "b": 15.683, "c": 7.334}, "sites": [["La", "4k", 0, 0, 0.2479], ["La", "8n", 0, 0.3314, 0.2564], ["Pd", "2b", 0.5, 0, 0], ["Pd", "2c", 0.5, 0, 0.5], ["Pd", "4i", 0, 0.1736, 0], ["Pt", "4j", 0, 0.1555, 0.5]], "relaxed_in": "r²SCAN", "before_relaxation": {"source": "a calculated one from the Alexandria database", "space_group": "Cmmm", "cell": {"a": 5.153, "b": 15.715, "c": 7.342}, "sites": [["La", "4k", 0, 0, 0.248], ["La", "8n", 0, 0.3311, 0.2564], ["Pd", "2b", 0.5, 0, 0], ["Pd", "2c", 0.5, 0, 0.5], ["Pd", "4i", 0, 0.1704, 0], ["Pt", "4j", 0, 0.1564, 0.5]]}}, "notes_on_the_results": {"notes": ["No lower state came from starting with parallel or opposed spins."]}, "run_times": {"relaxation_and_ground_state": ["The learned potential PET-MAD, first guess at the structure, which DFT may not use (12 atoms): 12 s on 4 vCPUs (AMD EPYC).", "Our DFT code, r²SCAN single point, 2 runs (12 atoms): 29 s (144 k-points, light settings) and 57 s (48 k-points, spin-polarised) on 4 vCPUs (Intel Xeon).", "Our DFT code, r²SCAN single point, 10 runs (12 atoms): from 8 s to 33 s (both of those: 144 k-points, spin-polarised, light settings) on 16 vCPUs, summing to 2.5 min.", "Our DFT code, r²SCAN relaxation (12 atoms, 144 k-points, 6 steps): 17 s on 16 vCPUs (AMD EPYC).", "Our DFT code, r²SCAN single point with band energies (12 atoms, 160 k-points, bands at 152 k-points): 26 s on 16 vCPUs (Intel Xeon).", "Our DFT code, r²SCAN single point with density of states (12 atoms, 72 k-points, 576-point k-mesh for the density of states): 19 s on 16 vCPUs (AMD EPYC).", "Our DFT code, r²SCAN+SOC single point with density of states (12 atoms, 72 k-points, 576-point k-mesh for the density of states): 48 s on 16 vCPUs (AMD EPYC).", "Together these used 76 vCPU-minutes."]}}